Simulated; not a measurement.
{"formula": "Y0.233Ba0.767Si", "space_group": "Cmcm", "property": "random alloy", "of": {"alloy": "Y1-xBaxSi", "x": 0.767}, "method": {"name": "r²SCAN on a special quasirandom cell of 60 atoms, at 0 K and without the entropy of mixing", "program": "The DFT code, and icet 4.0 for the arrangement", "known_error": "We have no test on such alloys, and in our tests on eight alloys of two metals, the mixing energy missed the measured or fitted one by 17 meV per atom on average, and by 48 in Cu–Au."}, "notes": ["Neither end member was found to have moments, and the cell was calculated without spin.", "Our list of phases has no other structure of this formula, so none was compared."], "structure": {"cell": {"a": 4.795, "b": 11.963, "c": 4.049}, "sites": [[{"Y": 0.233, "Ba": 0.767}, "4c", 0, 0.14, 0.25], ["Si", "4c", 0, 0.4404, 0.25]], "relaxed_in": "r²SCAN", "starting_structure": "one between the relaxed YSi and BaSi, both begun in the structure of YSi, which is a calculated one from the Materials Project"}, "values": {"mixing_energy_meV_per_atom": 101.8, "interaction_parameter_eV_per_shared_site": 1.139, "formation_energy_eV_per_atom": -0.515, "density_g_per_cm3": 4.41, "volume_Å3_per_atom": 29.03, "volume_above_vegards_law_percent": -0.2}, "ground_state": {"method": "r²SCAN", "program": "dft", "energy_above_hull_meV_per_atom": 102}, "notes_on_the_results": {"notes": ["The mixing energy takes the end members on the cell's own k-points, and would be 101.6 meV per atom with them on their usual meshes. In our tests on small cells of metals, the k-points left errors of up to 4 meV per atom in the mixing energy.", "The structure is the supercell's average, in YSi's symmetry, and the atoms lie up to 0.48 Å from its sites. A learned potential took the relaxation's first steps, and DFT finished it.", "The formation energy is relative to bcc Ba, hcp Y (ferromagnetic in r²SCAN, unlike the real metal; the moments lower it by about 40 meV per atom) and diamond Si."]}, "run_times": {"this_property": ["r²SCAN single point, 15 runs: from 2 s (4 atoms, 120 k-points, spin-polarised) to 24 s (4 atoms, 900 k-points) on 4 vCPUs, summing to 2.1 min.", "r²SCAN single point, 4 runs: from 5 s (8 atoms, 256 k-points, spin-polarised, light settings) to 2.2 min (60 atoms, 60 k-points) on 16 vCPUs (AMD EPYC), summing to 2.6 min.", "r²SCAN relaxation, 4 runs (4 atoms, 5 steps): from 7 s (448 k-points) to 12 s (336 k-points) on 4 vCPUs, summing to 35 s.", "r²SCAN relaxation, 3 runs (5 steps): from 12 s (4 atoms, 2,496 k-points) to 2.3 min (60 atoms, 3×3×3 k-mesh) on 16 vCPUs, summing to 2.7 min.", "r²SCAN single point with band energies, 4 runs (4 atoms): from 7 s (384 k-points, bands at 14 k-points) to 11 s (384 k-points, bands at 304 k-points) on 4 vCPUs (AMD EPYC), summing to 33 s.", "r²SCAN single point with band energies (4 atoms, 384 k-points, bands at 932 k-points): 8 s on 16 vCPUs (AMD EPYC).", "The learned potential PET-MAD, first guess at the structure, which DFT may not use (4 atoms): 9 s on 4 vCPUs (Intel Xeon).", "The learned potential PET-MAD, relaxations of the shaken end members, with the choice of their supercell (60 atoms): 21 s on 4 vCPUs (Intel Xeon).", "icet and the learned potential PET-MAD, search for a special quasirandom structure, and its relaxation to start DFT from (60 atoms): 32 s on 4 vCPUs (Intel Xeon).", "Together these used 1.7 vCPU-hours.", "Its runs, timed or not, include those on its pure end members."]}}